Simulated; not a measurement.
{"formula": "CaIn2N2", "space_group": "R-3m", "property": "optical response and colour of a metal", "method": {"name": "r²SCAN", "program": "dft", "known_error": "In our tests on 21 metals, its reflectance near 633 nm missed the measured one by 4 percentage points in the median, but by 19 to 28 in copper, TiN and AuAl₂, and in an earlier test by 38 in VN."}, "notes": ["The spectrum is that of independent particles, without local fields or spin–orbit coupling. The free electrons' damping isn't calculated, but taken as 0.1 eV. The transitions between bands are smeared by 0.1 eV, and their lifetimes, which would smooth peaks and dips, are left out.", "A reflectance is a flat surface's at normal incidence, and the colour is that of its mirror reflection in daylight. They and ε are means over polarisations. The film is free-standing and has that mean ε, and the sunlight is AM1.5G. The sphere is far smaller than the wavelength, and a value for a range is a mean over photon energy. The dip is the lowest clear local minimum from 390 to 750 nm, and its place is only rough."], "caution": "Some of these results are doubtful; see the notes after them.", "values": {"unscreened_plasma_energy_of_free_electrons_eV": null, "polarisation_of_plasmon_and_onset": "none, as they are those of the mean ε", "lowest_plasmon_eV": null, "interband_onset_eV": null, "reflectance_percent": {"450 nm": 28, "550 nm": 36, "633 nm": 39, "650 nm": 40}, "permittivity_at_633_nm": {"ε1": 7.8, "ε2": 12}, "dip_in_reflectance": {"wavelength_nm": 440, "reflectance_percent": 28}, "interband_ε2": {"0.5 eV": 8.4, "0.75 eV": 6.1, "1 eV": 5.2, "1.25 eV": 5.4, "1.5 eV": 6.5, "2 eV": 11, "3 eV": 5.8, "5 eV": 11}, "colour_CIELAB": {"L*": 67, "a*": -1, "b*": 10, "C*": 10}, "sunlight_absorbed_by_an_opaque_piece_percent": 65, "daylight_through_a_10_nm_film_percent": 44, "width_of_hyperbolic_range_eV": 0.0, "absorption_of_a_small_sphere_in_water_um2_per_um3": {"400 to 700 nm": 12, "700 to 1350 nm": 2.8}, "mean_interband_ε2_from_800_to_2500_nm": 6.0}, "structure": {"cell": {"a": 3.411, "c": 23.453}, "sites": [["Ca", "3a", 0, 0, 0], ["In", "6c", 0, 0, 0.2218], ["N", "6c", 0, 0, 0.3983]], "relaxed_in": "r²SCAN", "starting_structure": "a calculated one from the Materials Project"}, "ground_state": {"method": "r²SCAN", "program": "dft", "energy_above_hull_meV_per_atom": 81, "magnetic_order": "none"}, "notes_on_the_results": {"notes": ["In this method it is a semimetal, whose few free carriers depend on how the Fermi level is smeared. Their plasma energy comes out about 0.4 eV (0.5 across c and 0.1 along c), which is too rough to count as a value, and the plasmon gets none either.", "Up to 8 eV, the mean ε₂ of the transitions between bands has local peaks of 12 at 1.9 eV, 10 at 3.5 eV and 11 at 5.0 eV. It is already over 1 at 0.3 eV, the lowest energy that is looked at, so no onset is given.", "At 633 nm, by axis, ε is 6.7 + 15i across c and 10 + 4.9i along c. Depending on the polarisation, it reflects 44% across c and 30% along c, a contrast of 13 points by the unrounded values.", "Between 0.5 and 5 eV, a small sphere of it in water absorbs with its most prominent peak at 2.56 eV, where its cross-section for each volume is 17 μm² per μm³ and ε is 2.1 + 7.1i for the polarisation that absorbs most. By 5 eV that cross-section has risen further, to 40. The sphere's plasmon needs ε₁ near −3.5 and a small ε₂.", "From 6.58 eV to 7.67 eV, ε₁ is negative for one polarisation and positive for another, and that is the widest of several such stretches. But to count as hyperbolic it has to be larger in size than ε₂ in both, and no such range is 0.05 eV wide. Within that stretch it comes nearest at 6.92 eV, where ε is 1.4 + 4.5i across c and −1.3 + 3.3i along c.", "The remaining notes are on the crystal's structure and ground state.", "The crystal lies 81 meV per atom above another structure of this formula, one from our own calculations in space group R-3m too but with its atoms arranged differently.", "The ground state's bands, in r²SCAN, touch or overlap only slightly, and that functional can close a real gap."]}, "run_times": {"this_property": ["r²SCAN single point with independent-particle optics (5 atoms, 400 k-points, 30 empty bands, k·p interpolation between the k-points): 19 min on 4 vCPUs (AMD EPYC)."]}}